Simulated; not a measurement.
{"title": "First ligand exchange, on TiN(111), with a full layer of NH in the places of the next N: Hf(NEtMe)₄ binds at N–H and loses NEtMe as HNEtMe", "sort": "first ligand exchange", "process": "Steps of this sort occur in a precursor's half-cycle of atomic layer deposition. These molecules and this surface are one of many combinations that were calculated for comparison, and need not be a working process.", "equation": "N–H* + Hf(NEtMe)₄ → N–Hf(NEtMe)₃* + HNEtMe", "notation": "A star marks what is bound to the surface. NEtMe is ethylmethylamido.", "surface": "TiN(111), with a full layer of NH in the places of the next N", "molecules": ["Hf(NEtMe)₄, tetrakis(ethylmethylamido)hafnium (TEMAH)", "HNEtMe, ethylmethylamine"], "series": [{"series": "on several surfaces: Hf(NEtMe)₄ binds at X–H and loses NEtMe as HNEtMe", "what_changes": "the surface", "here": "TiN(111), with a full layer of NH in the places of the next N"}, {"series": "on TiN(111), with a full layer of NH in the places of the next N: M(NEtMe)₄ binds at N–H and loses NEtMe as HNEtMe", "what_changes": "the central atom M", "here": "Hf"}, {"series": "on TiN(111), with a full layer of NH in the places of the next N: HfL₄ binds at N–H and loses L as HL", "what_changes": "the ligand L", "here": "NEtMe"}], "method": {"slab": "The slab was cut from the bulk crystal, with 7 atomic layers, of which 4 are Ti. The lowest 3 are held at the bulk's places. A held layer of O covers its back. The cell has r²SCAN+rVV10's own lattice constants. The full, ordered layer is an idealised ending. For this record DFT relaxed all but the 48 held atoms of the slab's 120 (Ti₄₈N₄₈H₁₂O₁₂), in a periodic cell of 10.35 by 10.35 Å at 120° (0.93 nm²) that is 30 Å high.", "dft": "Plane-wave PAW DFT in our DFT code, with a cutoff of 540 eV (around which the plane waves fade out), a 3×3 mesh of k-points shifted from Γ by 0.5 and 0.5 of a step, Gaussian smearing of 0.2 eV and a dipole correction. Each gas is one molecule in a box, at the same cutoff. Structures were converged on r²SCAN+rVV10's own forces, to 0.03 eV/Å unless a doubt says otherwise, by our optimiser, in which a learned potential only chooses the next point. Each energy is then a single point with a search for lower electronic states, magnetic ones included. The values in rev-vdW-DF2 and RPBE are such single points on r²SCAN+rVV10's structures, and not those methods' own minima or saddles. RPBE has no dispersion term, so can put a state that dispersion binds, as it does a large adsorbed molecule, far too high. The values on a finer k-mesh are single points on the same structures.", "search": "Paths were searched with the potential PET-MAD (PET-MAD-S 1.6, learned from r²SCAN without spin), with D3(BJ) added. From 8 choices of reacting atoms it relaxed 336 poses with the bonds half made, tried to climb from 49 of them to saddles, and drove the bonds from 30 other starts, and found 33 paths, repeats included. The choices were of these sorts: at an NH bonded to three Ti, with that group's own hydrogen; at an NH bonded to three Ti, with the proton of a neighbour, an NH bonded to three Ti; at an NH bonded to three Ti, with that group's own hydrogen, from a start that also touches an NH bonded to three Ti. A second learned potential made 187 further searches for saddles and relaxed 200 poses of the adsorbed gas. 5 of the lowest paths were then tried in DFT. The record gives one that runs downhill from the gas if there is one, and otherwise the lowest, preferring those without side reactions. Each saddle has a negative curvature in DFT, and was followed down on both sides. A lower path, or another reaction altogether, may exist. Any barrier between the gas and the path's start wasn't searched for in DFT.", "zero_point_terms": "They are harmonic, from the vibrations of 16 atoms at and around the reacting bonds, with all the others held. Each is for r²SCAN+rVV10's own states, and needn't suit a method whose value is between others. None is given for a value whose free molecule isn't wholly among those atoms.", "warnings": "The optimiser's points go through the program's interface for dynamics, which can warn of a trajectory's energy whenever the search jumps to an unrelated structure. A real change of electronic state at a given structure shows against its single point, and is then listed as a doubt."}, "known_errors": ["This sort of step missed our check against measurements. Against 4 measured apparent activation energies, of silanes with silica's OH and of water with Al–CH₃, with zero-point terms added, r²SCAN+rVV10 was off by 0.27 eV on average (31% of their mean size), and too low in 2. On the same structures the error was 0.26 eV (30%) in HSE06-D3(BJ), 0.28 eV (33%) in rev-vdW-DF2, 0.48 eV (56%) in RPBE. Of 5 differences over 0.3 eV between those cases, r²SCAN+rVV10 had the right sign in 3, and was off by 0.45 eV (55%) on average. One reference was measured in supercritical CO₂, and one is our slope through two measured rates. No barrier of a metal precursor, or on a nitride, was checked. As a rough test of energies, one molecule's ligand exchanges in r²SCAN+rVV10 released this share of a whole cycle's measured heat, which includes the film's condensation: 72% for Al₂O₃.", "In 97 random steps of this kind, searched with one potential, a second search with twice the tries found a path more than 0.1 eV lower, or one with no barrier, in 16, where barriers averaged 0.9 eV. Three slower ones hadn't ended, and neither search can find a mechanism that wasn't among its routes.", "On our structures, mostly of non-metals, VASP's single points repeated 133 of r²SCAN+rVV10's barriers to 0.008 eV on average (1% of their mean size), and 159 reaction energies to 0.012 eV (1%). A finer k-mesh moved such values by under 0.01 eV on average (under 1%), and by 0.17 eV at most.", "Energies are electronic ones, extrapolated to no smearing, with no zero-point, thermal or entropy terms and no spin–orbit coupling. They hold for this slab and coverage, and the slab's size wasn't varied for this case."], "doubts": ["Some of these results are doubtful; see the notes after them."], "reacting_bonds": {"site_and_mechanism": "at an NH bonded to three Ti, with the proton of a neighbour, an NH bonded to three Ti", "bonds_to_form": ["H96–N124", "Hf121–N97"], "bonds_to_break": ["N95–H96"], "bonds_free_to_break_or_stay": ["Hf121–N124"]}, "outcome": "One saddle was found on the path.", "values": [{"quantity": "barrier", "definition": "The energy of the saddle less that of the adsorbed complex. The path itself starts 0.27 eV above the latter, and no barrier between those two was calculated.", "eV": {"r²SCAN+rVV10": 1.01, "rev-vdW-DF2": 1.06, "RPBE": 2.12, "r²SCAN+rVV10 on a finer k-mesh": 1.0}, "agreement": "The slab's 2 methods with dispersion span 0.05 eV, or 5% of r²SCAN+rVV10's value.", "zero_point_term_to_add_eV": {"r²SCAN+rVV10": -0.11}}, {"quantity": "saddle's energy from the gas", "definition": "The energy of the saddle less that of the reactants apart. It's negative where the saddle lies below the gas's level.", "eV": {"r²SCAN+rVV10": -0.21, "rev-vdW-DF2": 0.02, "RPBE": 2.89, "r²SCAN+rVV10 on a finer k-mesh": -0.21}, "agreement": "The slab's 2 methods with dispersion lie on both sides of zero, and span 0.23 eV, or 110% of r²SCAN+rVV10's value. RPBE, without dispersion, has the opposite sign to r²SCAN+rVV10."}, {"quantity": "reverse barrier", "definition": "The energy of the saddle less that of the path's end.", "eV": {"r²SCAN+rVV10": 0.12, "rev-vdW-DF2": 0.08, "RPBE": -0.1, "r²SCAN+rVV10 on a finer k-mesh": 0.12}, "agreement": "The slab's 2 methods with dispersion span 0.04 eV, or 33% of r²SCAN+rVV10's value. RPBE, without dispersion, has the opposite sign to r²SCAN+rVV10.", "zero_point_term_to_add_eV": {"r²SCAN+rVV10": -0.15}}, {"quantity": "largest rise", "definition": "Each method's own largest rise from one state to a later one, between the reactants and the products, among the states that it calculated. In r²SCAN+rVV10 it's from the adsorbed complex to the saddle.", "eV": {"r²SCAN+rVV10": 1.01, "rev-vdW-DF2": 1.06, "RPBE": 2.98, "r²SCAN+rVV10 on a finer k-mesh": 1.0}, "agreement": "The slab's 2 methods with dispersion span 0.05 eV, or 5% of r²SCAN+rVV10's value.", "zero_point_term_to_add_eV": {"r²SCAN+rVV10": -0.11}}, {"quantity": "adsorption energy", "definition": "The energy of the adsorbed complex less that of the reactants apart. It's negative where the gas binds, before it reacts. Only places near the reacting sites were searched.", "eV": {"r²SCAN+rVV10": -1.21, "rev-vdW-DF2": -1.04, "RPBE": 0.77, "r²SCAN+rVV10 on a finer k-mesh": -1.21}, "agreement": "The slab's 2 methods with dispersion agree on the sign, and span 0.17 eV, or 14% of r²SCAN+rVV10's value. RPBE, without dispersion, has the opposite sign to r²SCAN+rVV10."}, {"quantity": "reaction energy", "definition": "The energy of the products apart less that of the reactants apart. It's negative where the step releases energy. The surface after was relaxed from this path's end, and may not be in its lowest form.", "eV": {"r²SCAN+rVV10": -0.83, "rev-vdW-DF2": -0.6, "RPBE": 1.33, "r²SCAN+rVV10 on a finer k-mesh": -0.83}, "agreement": "The slab's 2 methods with dispersion agree on the sign, and span 0.23 eV, or 28% of r²SCAN+rVV10's value. RPBE, without dispersion, has the opposite sign to r²SCAN+rVV10."}, {"quantity": "reaction energy to the lowest product found", "definition": "The same equation's energy, to the lowest product of a separate search over sites and conformers, which a learned potential proposed and DFT relaxed. No path to that product was calculated. This case's series take this value. Its route or site, before it relaxed: at an NH bonded to three Ti, with that group's own hydrogen. In it N97 is bonded to Ti82, Ti83, Ti79 and Hf121; Hf121 is bonded to N136, N160, N148, N97, N99 and N93.", "eV": {"r²SCAN+rVV10": -1.66, "rev-vdW-DF2": -1.41, "RPBE": 0.67, "r²SCAN+rVV10 on a finer k-mesh": -1.66}, "agreement": "The slab's 2 methods with dispersion agree on the sign, and span 0.25 eV, or 15% of r²SCAN+rVV10's value. RPBE, without dispersion, has the opposite sign to r²SCAN+rVV10."}, {"quantity": "reaction energy before anything leaves", "definition": "The energy of the path's end less that of the reactants apart.", "eV": {"r²SCAN+rVV10": -0.33, "rev-vdW-DF2": -0.07, "RPBE": 2.98, "r²SCAN+rVV10 on a finer k-mesh": -0.33}, "agreement": "The slab's 2 methods with dispersion agree on the sign, and span 0.26 eV, or 79% of r²SCAN+rVV10's value. RPBE, without dispersion, has the opposite sign to r²SCAN+rVV10."}, {"quantity": "desorption energy of what leaves", "definition": "The energy of the products apart less that of the path's end. It includes the surface's relaxation afterwards, and no barrier to it was searched for.", "eV": {"r²SCAN+rVV10": -0.5, "rev-vdW-DF2": -0.53, "RPBE": -1.66, "r²SCAN+rVV10 on a finer k-mesh": -0.5}, "agreement": "The slab's 2 methods with dispersion agree on the sign, and span 0.03 eV, or 6% of r²SCAN+rVV10's value. RPBE, without dispersion, has the same sign as r²SCAN+rVV10."}], "rate_constants": {"about": "log₁₀ of rates in s⁻¹ over one saddle at one site, by harmonic transition-state theory. Each takes its method's energies, and r²SCAN+rVV10's quantum vibrations of the atoms that the zero-point terms cover, with those under 50 cm⁻¹ raised to that. The spread is that of the methods with dispersion. It isn't the whole error, since tunnelling, other paths, anharmonic motion and the other atoms' entropy are left out. None is given where a barrier is too low for the theory, or from a molecule that the method binds by under 3kT. They haven't been checked against measurements, and aren't rates of growth or etching.", "tables": [{"of": "From the adsorbed complex over the saddle. The molecule can desorb instead, so this doesn't rank gases by how readily they react.", "rates": [{"celsius": 100, "log10_per_second": {"r²SCAN+rVV10": 0.8, "rev-vdW-DF2": 0.1, "RPBE": null}, "spread_in_decades": 0.7}, {"celsius": 200, "log10_per_second": {"r²SCAN+rVV10": 3.4, "rev-vdW-DF2": 2.8, "RPBE": null}, "spread_in_decades": 0.6}, {"celsius": 300, "log10_per_second": {"r²SCAN+rVV10": 5.1, "rev-vdW-DF2": 4.6, "RPBE": null}, "spread_in_decades": 0.5}, {"celsius": 400, "log10_per_second": {"r²SCAN+rVV10": 6.3, "rev-vdW-DF2": 5.9, "RPBE": null}, "spread_in_decades": 0.4}]}]}, "states": {"about": "All of these are r²SCAN+rVV10's, unless a key names another method. An atom's number is its place in the cell, and a bonded neighbour is any atom within about 1.3 times the sum of the covalent radii, which at a saddle can be a mere contact. Energies count from the surface before the step, with any arriving gas far away. An imaginary wavenumber is from DFT's curvature along a direction that the optimiser's model gave, so its size is a lower limit. Stiff vibrations are the harmonic ones above 1300 cm⁻¹, of the atoms around the reacting bonds alone. Where a molecule has no bound empty level, its LUMO is a state of its box. The dipole is the whole cell's, and is positive where its positive end is on top.", "in_order": [{"state": "the surface before the step", "is": "a minimum", "lengths_Å": {"N95–H96": 1.01}, "stiff_vibrations_per_cm": [3510, 3511], "bonded_neighbours_Å": {"N95": "H96 1.01, Ti78 2.03, Ti81 2.03, Ti82 2.03", "H96": "N95 1.01", "N97": "H98 1.01, Ti82 2.03, Ti79 2.03, Ti83 2.03"}, "bader_charges_e": {"N95": -1.45, "H96": 0.35, "N97": -1.45}, "work_function_eV": 2.49, "dipole_e_Å": 1.76}, {"state": "the arriving gas", "is": "a molecule of HfC₁₂H₃₂N₄", "lengths_Å": {"Hf121–N124": 2.04}, "bonded_neighbours_Å": {"Hf121": "N136 2.03, N124 2.04, N160 2.05, N148 2.05", "N124": "C125 1.45, C123 1.45, Hf121 2.04"}, "bader_charges_e": {"Hf121": 2.41, "N124": -1.27}, "homo_lumo_gap_eV": {"r²SCAN+rVV10": 4.32}}, {"state": "the adsorbed complex", "is": "a minimum off the path, the lowest that was found with the gas whole, which may lie at another site", "energy_eV": -1.21, "lengths_Å": {"Hf121–N124": 2.03, "H153–H102": 1.99, "C146–H102": 2.45}, "stiff_vibrations_per_cm": [3494, 3508], "bonded_neighbours_Å": {"H102": "N101 1.01", "Hf121": "N124 2.03, N148 2.04, N160 2.05, N136 2.05", "N124": "C125 1.45, C123 1.45, Hf121 2.03", "C146": "H150 1.09, H152 1.09, H151 1.09, C147 1.52", "H153": "C147 1.10"}, "bader_charges_e": {"H102": 0.37, "Hf121": 2.4, "N124": -1.27, "C146": 0.02, "H153": -0.02, "sum over the atoms from the gas": 0.0}, "work_function_eV": 2.58, "dipole_e_Å": 1.71}, {"state": "the path's start", "is": "a minimum", "energy_eV": -0.94, "lengths_Å": {"H96–N124": 2.71, "Hf121–N97": 4.23, "N95–H96": 1.02, "Hf121–N124": 2.05}}, {"state": "the saddle", "is": "a saddle", "energy_eV": -0.21, "lengths_Å": {"H96–N124": 1.21, "Hf121–N97": 2.98, "N95–H96": 1.37, "Hf121–N124": 2.19}, "angles_deg": {"N95–H96–N124": 171, "Hf121–N124–H96": 112, "N124–Hf121–N97": 79}, "imaginary_wavenumber_per_cm": 634, "stiff_vibrations_per_cm": [1353, 1532, 3440], "bonded_neighbours_Å": {"N95": "Ti81 1.95, Ti82 1.96, Ti78 1.97", "H96": "N124 1.21", "N97": "H98 1.02, Ti82 2.01, Ti79 2.14, Ti83 2.16", "Hf121": "N136 2.04, N148 2.05, N160 2.06, N124 2.19", "N124": "H96 1.21, C125 1.47, C123 1.48, Hf121 2.19"}, "bader_charges_e": {"N95": -1.5, "H96": 0.5, "N97": -1.54, "Hf121": 2.41, "N124": -1.19}, "work_function_eV": 2.0, "dipole_e_Å": 2.01}, {"state": "the path's end", "is": "a minimum", "energy_eV": -0.33, "lengths_Å": {"H96–N124": 1.05, "Hf121–N97": 2.44, "N95–H96": 1.78, "Hf121–N124": 2.28}, "stiff_vibrations_per_cm": [1310, 1452, 2908, 3215], "bonded_neighbours_Å": {"N95": "Ti81 1.92, Ti82 1.92, Ti78 1.94", "H96": "N124 1.05", "N97": "H98 1.04, Ti82 2.14, Ti83 2.15, Ti79 2.41, Hf121 2.44", "Hf121": "N136 2.06, N148 2.06, N160 2.12, N124 2.28, N97 2.44", "N124": "H96 1.05, C125 1.47, C123 1.49, Hf121 2.28"}, "bader_charges_e": {"N95": -1.47, "H96": 0.47, "N97": -1.56, "Hf121": 2.45, "N124": -1.17}, "work_function_eV": 2.4, "dipole_e_Å": 1.8, "other_bonds_since_the_reactants": "Ti79–H98 formed"}, {"state": "the surface after the step", "is": "a minimum", "lengths_Å": {"Hf121–N97": 2.35}, "stiff_vibrations_per_cm": [3422], "bonded_neighbours_Å": {"N95": "Ti82 1.90, Ti78 1.90, Ti81 1.92", "N97": "H98 1.02, Ti82 2.06, Ti83 2.08, Ti79 2.17, Hf121 2.35", "Hf121": "N160 2.08, N148 2.11, N136 2.11, N97 2.35, N105 2.36, N103 2.38"}, "bader_charges_e": {"N95": -1.39, "N97": -1.56, "Hf121": 2.48}, "work_function_eV": 3.41, "dipole_e_Å": 1.28, "other_bonds_since_the_reactants": "N103–Hf121 and N105–Hf121 formed"}, {"state": "the leaving gas", "is": "a molecule of C₃H₉N", "lengths_Å": {"H96–N124": 1.01}, "stiff_vibrations_per_cm": [1472, 3492], "bonded_neighbours_Å": {"H96": "N124 1.01", "N124": "H96 1.01, C125 1.45, C123 1.45"}, "bader_charges_e": {"H96": 0.33, "N124": -1.03}, "homo_lumo_gap_eV": {"r²SCAN+rVV10": 5.15}}]}, "structures": {"about": "Positions in Å of the reacting groups and the atoms that hold them, with the vacuum along +z. The slab is periodic in its plane, so two bonded atoms may be printed a cell apart. The minima and saddles are r²SCAN+rVV10's.", "the path's start": "Ti78 0.86 4.48 14.28; Ti79 0.87 7.47 14.28; Ti81 3.44 3.00 14.31; Ti82 3.46 5.98 14.27; Ti83 3.45 8.96 14.28; N95 2.59 4.49 15.36; H96 2.61 4.67 16.35; N97 2.59 7.47 15.36; H98 2.59 7.48 16.37; Hf121 3.76 7.09 19.41; C122 2.24 2.95 18.46; C123 3.26 4.00 18.88; N124 2.75 5.36 18.97; C125 1.48 5.45 19.68; H126 1.45 2.83 19.21; H127 1.78 3.20 17.50; H128 2.74 1.99 18.35; H129 4.08 3.99 18.15; H130 3.69 3.68 19.85; H131 1.27 6.49 19.97; H132 0.63 5.11 19.08; H133 1.49 4.87 20.62; C134 7.31 8.57 20.15; C135 6.52 8.39 18.85; N136 5.71 7.18 18.82; C137 6.50 5.97 18.69; H138 8.01 7.75 20.31; H139 6.62 8.60 21.00; H140 7.88 9.50 20.13; H141 5.87 9.26 18.70; H142 7.22 8.40 17.99; H143 7.04 5.94 17.73; H144 5.85 5.08 18.71; H145 7.23 5.85 19.50; C146 3.52 11.15 18.71; C147 3.25 10.00 19.68; N148 2.69 8.80 19.08; C149 1.32 8.97 18.64; H150 2.60 11.51 18.25; H151 4.18 10.81 17.90; H152 3.99 11.99 19.22; H153 4.19 9.74 20.18; H154 2.58 10.36 20.49; H155 0.94 8.04 18.21; H156 1.23 9.73 17.85; H157 0.66 9.27 19.47; C158 3.55 8.71 23.29; C159 2.94 7.66 22.37; N160 3.89 7.05 21.45; C161 4.90 6.24 22.11; H162 2.78 9.16 23.92; H163 4.03 9.50 22.71; H164 4.30 8.28 23.96; H165 2.14 8.12 21.78; H166 2.47 6.88 22.99; H167 4.44 5.50 22.78; H168 5.60 6.84 22.71; H169 5.50 5.70 21.37", "the saddle": "Ti78 0.88 4.48 14.33; Ti79 0.86 7.45 14.28; Ti81 3.43 3.03 14.37; Ti82 3.42 5.98 14.41; Ti83 3.48 8.97 14.25; N95 2.57 4.48 15.34; H96 2.44 4.86 16.65; N97 2.61 7.45 15.52; H98 2.36 8.14 16.23; Hf121 3.48 6.95 18.32; C122 2.23 2.63 18.44; C123 3.14 3.85 18.35; N124 2.47 5.06 17.85; C125 1.11 5.22 18.39; H126 1.52 2.70 19.27; H127 1.68 2.50 17.51; H128 2.84 1.74 18.60; H129 3.94 3.64 17.64; H130 3.58 4.04 19.34; H131 0.76 6.25 18.24; H132 0.40 4.57 17.88; H133 1.09 5.02 19.46; C134 6.72 8.28 20.16; C135 6.28 8.22 18.70; N136 5.51 7.03 18.35; C137 6.34 5.84 18.34; H138 7.38 7.45 20.42; H139 5.85 8.23 20.83; H140 7.26 9.21 20.36; H141 5.69 9.11 18.47; H142 7.17 8.28 18.05; H143 7.16 5.93 17.61; H144 5.76 4.96 18.04; H145 6.79 5.62 19.32; C146 3.52 11.05 18.73; C147 3.17 9.73 19.41; N148 2.52 8.75 18.55; C149 1.12 9.06 18.37; H150 2.63 11.54 18.34; H151 4.20 10.87 17.89; H152 4.00 11.73 19.43; H153 4.09 9.29 19.83; H154 2.53 9.93 20.28; H155 0.61 8.26 17.83; H156 0.96 9.99 17.79; H157 0.62 9.19 19.34; C158 2.48 7.74 22.39; C159 2.15 6.92 21.15; N160 3.30 6.56 20.34; C161 4.24 5.76 21.11; H162 1.55 8.10 22.86; H163 3.09 8.61 22.14; H164 3.02 7.16 23.14; H165 1.45 7.48 20.53; H166 1.62 6.01 21.48; H167 3.74 4.91 21.60; H168 4.74 6.34 21.90; H169 5.03 5.35 20.47", "the path's end": "Ti78 0.89 4.49 14.35; Ti79 0.82 7.46 14.22; Ti81 3.42 3.04 14.36; Ti82 3.42 5.96 14.41; Ti83 3.48 8.97 14.32; N95 2.57 4.48 15.31; H96 2.14 5.30 16.83; N97 2.71 7.51 15.70; H98 1.81 7.89 16.05; Hf121 3.40 7.46 18.04; C122 2.29 3.02 18.34; C123 3.07 4.32 18.31; N124 2.27 5.49 17.86; C125 0.96 5.56 18.53; H126 1.54 3.00 19.13; H127 1.81 2.86 17.37; H128 2.98 2.19 18.52; H129 3.88 4.23 17.58; H130 3.48 4.54 19.29; H131 0.50 6.54 18.36; H132 0.28 4.79 18.15; H133 1.10 5.43 19.60; C134 6.50 8.73 20.07; C135 6.21 8.61 18.58; N136 5.45 7.41 18.21; C137 6.27 6.22 18.34; H138 7.14 7.92 20.43; H139 5.57 8.71 20.65; H140 7.02 9.67 20.28; H141 5.66 9.50 18.25; H142 7.15 8.63 18.01; H143 7.11 6.22 17.64; H144 5.69 5.31 18.14; H145 6.69 6.10 19.35; C146 3.13 11.72 18.66; C147 3.11 10.30 19.24; N148 2.52 9.30 18.36; C149 1.09 9.50 18.24; H150 2.12 12.07 18.42; H151 3.71 11.75 17.73; H152 3.57 12.41 19.37; H153 4.13 10.00 19.50; H154 2.55 10.33 20.18; H155 0.60 8.59 17.91; H156 0.82 10.29 17.52; H157 0.65 9.77 19.22; C158 2.46 8.35 22.20; C159 2.08 7.56 20.94; N160 3.20 7.13 20.12; C161 4.06 6.28 20.91; H162 1.57 8.80 22.64; H163 3.16 9.15 21.96; H164 2.91 7.71 22.96; H165 1.40 8.17 20.34; H166 1.48 6.69 21.28; H167 3.50 5.46 21.40; H168 4.57 6.82 21.72; H169 4.85 5.83 20.31"}, "notes_on_the_results": {"doubts": ["What leaves is still bonded at the path's end (Hf121–N124), yet its leaving costs little or nothing. The surface's rearrangement afterwards probably hides that cost, so the desorption energy and the largest rise may be far too low.", "In the saddle the molecule comes within 2.4 Å of its periodic image, so the values are those of a crowded layer."]}, "run_times": ["search for the step's paths with the learned potential PET-MAD and D3(BJ), 2 runs (169 atoms): 15,089 to 18,604 s each on 16 vCPUs (AMD EPYC, Intel Xeon).", "first guesses at the step's saddles with the learned potential PET-MAD and D3(BJ), 2 runs (169 atoms): 916 to 1,021 s each on 16 vCPUs (AMD EPYC).", "searches for saddles and their ends with a learned potential, and not DFT, 6 runs (169 atoms): 31 to 303 s each on one shared H100.", "turning groups about their bonds, with no energies, 2 runs: 4 to 5 s each on 4 vCPUs (AMD EPYC, Intel Xeon).", "relaxations with a learned potential, and not DFT, 3 runs (156 to 169 atoms): 36 to 48 s each on one shared H100.", "checks of the proposed structures with the learned potential PET-MAD and D3(BJ), 3 runs (169 atoms): 181 to 387 s each on 8 vCPUs (AMD EPYC, Intel Xeon).", "r²SCAN+rVV10 relaxation in our DFT code, with the learned potential PET-MAD choosing the steps, 14 runs (120 to 169 atoms): 210 to 988 s each on 16 vCPUs (AMD EPYC, Intel Xeon).", "r²SCAN+rVV10 single point in our DFT code, with a search for lower electronic states, 17 runs (120 to 169 atoms): 769 to 2,237 s each on 16 vCPUs (AMD EPYC, Intel Xeon, Intel Xeon 6975P-C).", "r²SCAN+rVV10 relaxation of a molecule in our DFT code, with the learned potential PET-MAD choosing the steps (49 atoms): 60 s on 16 vCPUs (AMD EPYC).", "r²SCAN+rVV10 single point of a molecule in our DFT code, with a search for lower electronic states, 2 runs (49 atoms): 68 to 81 s each on 16 vCPUs (AMD EPYC).", "r²SCAN+rVV10 search for saddles and their ends in our DFT code, with the learned potential PET-MAD choosing the steps, 5 runs (169 atoms): 1,494 to 55,545 s each on 16 vCPUs (AMD EPYC, Intel Xeon).", "search for the lowest product with the learned potential PET-MAD and D3(BJ) (169 atoms): 1,117 s on 16 vCPUs (AMD EPYC).", "r²SCAN+rVV10 relaxation of a molecule in our DFT code, with the learned potential PET-MAD choosing the steps, 3 runs (13 atoms): 34 to 61 s each on 8 vCPUs (AMD EPYC, Intel Xeon).", "r²SCAN+rVV10 single point of a molecule in our DFT code, with a search for lower electronic states, 4 runs (13 atoms): 28 to 73 s each on 8 vCPUs (AMD EPYC, Intel Xeon).", "rev-vdW-DF2 single point of a molecule in our DFT code, with a search for lower electronic states (49 atoms): 34 s on 16 vCPUs (AMD EPYC).", "RPBE single point of a molecule in our DFT code, with a search for lower electronic states (49 atoms): 22 s on 16 vCPUs (AMD EPYC).", "rev-vdW-DF2 single point of a molecule in our DFT code, with a search for lower electronic states (13 atoms): 39 s on 8 vCPUs (AMD EPYC).", "RPBE single point of a molecule in our DFT code, with a search for lower electronic states (13 atoms): 20 s on 8 vCPUs (AMD EPYC).", "rev-vdW-DF2 single point in our DFT code, with a search for lower electronic states, 4 runs (120 to 169 atoms): 381 to 1,002 s each on 16 vCPUs (AMD EPYC, Intel Xeon 6975P-C).", "RPBE single point in our DFT code, with a search for lower electronic states, 4 runs (120 to 169 atoms): 455 to 529 s each on 16 vCPUs (AMD EPYC, Intel Xeon).", "r²SCAN+rVV10 single point in our DFT code, with a search for lower electronic states (120 atoms): 1,389 s on 32 vCPUs (Intel Xeon).", "r²SCAN+rVV10 single point in our DFT code, with a search for lower electronic states, 3 runs (156 to 169 atoms): 842 to 1,386 s each on 60 vCPUs (AMD EPYC).", "r²SCAN+rVV10 force constants by finite differences in our DFT code, 10 runs (49 to 169 atoms): 558 to 10,255 s each on 16 vCPUs (AMD EPYC, Intel Xeon, Intel Xeon 6975P-C).", "r²SCAN+rVV10 force constants by finite differences in our DFT code, 2 runs (13 atoms): 122 to 264 s each on 8 vCPUs (AMD EPYC, Intel Xeon).", "rev-vdW-DF2 single points on 4 structures in our DFT code, with a search for lower electronic states (169 atoms): 2,813 s on 16 vCPUs (Intel Xeon).", "RPBE single points on 4 structures in our DFT code, with a search for lower electronic states (169 atoms): 2,101 s on 16 vCPUs (Intel Xeon).", "r²SCAN+rVV10 single points on 4 structures in our DFT code, with a search for lower electronic states (169 atoms): 3,487 s on 60 vCPUs (AMD EPYC)."]}